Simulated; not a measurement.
{"formula": "Hf2Bi", "space_group": "C2/m", "property": "plasma frequency and Fermi velocity", "method": {"name": "r²SCAN", "program": "The DFT code and BoltzTraP2 26.3.1", "known_error": "In our tests on 28 metals, its plasma frequencies missed the measured ones by 13% in the median and were mostly too high, most of all in the magnets Fe and FeSn, at 1.7 and 2.6 times the measured."}, "notes": ["BoltzTraP2 interpolated the bands from 3289 irreducible k-points. The sums over the Fermi surface are at 300 K, without spin–orbit coupling. The plasma frequency is Drude's, unscreened. All electrons are taken to have one mean free path λ, which isn't calculated. Correlations that make electrons heavier are left out."], "caution": "The crystal's structure or ground state is in some doubt; see the notes after the results.", "structure": {"cell": {"a": 10.91, "b": 3.846, "c": 7.365, "beta": 114.24}, "sites": [["Hf", "4i", 0.0191, 0, 0.2752], ["Hf", "4i", 0.3495, 0, 0.9485], ["Bi", "4i", 0.3294, 0, 0.3648]], "relaxed_in": "r²SCAN", "starting_structure": "a calculated one from the Materials Project"}, "values": {"plasma_frequency_eV": 2.73, "rms_fermi_velocity_1e5_m_per_s": 4.14, "resistivity_times_mean_free_path_1e-16_ohm_m2": 29.3, "lowest_plasma_frequency_eV": 2.26, "highest_plasma_frequency_eV": 3.05, "resistivity_times_mean_free_path_along_best_axis_1e-16_ohm_m2": 24.1, "resistivity_times_mean_free_path_along_worst_axis_1e-16_ohm_m2": 38.9}, "ground_state": {"method": "r²SCAN", "program": "dft", "energy_above_hull_meV_per_atom": 0, "magnetic_order": "none"}, "notes_on_the_results": {"notes": ["The plasma frequency is 3.05 eV at 24° from [101], 2.82 along b and 2.26 along [10−1], with a root mean square of 2.73. On their own k-mesh, these sums have 0.39 states per eV and atom at the Fermi level.", "The resistivity times λ is 24.1 × 10⁻¹⁶ Ω m² at 20° from [101], 28.5 along b and 38.9 at 4° from [10−1], with a harmonic mean of 29.3.", "The remaining notes are on the crystal's structure and ground state.", "Learned potentials relaxed some other structures of this formula and put them higher, and DFT didn't calculate them, so one may still be lower."]}, "run_times": {"this_property": ["r²SCAN single point with band energies, 8 runs (6 atoms, 384 k-points): from 9 s (bands at 144 k-points) to 28 s (bands at 1,644 k-points) on 16 vCPUs (AMD EPYC), summing to 2.5 min.", "BoltzTraP2, band interpolation and Boltzmann transport, 3 runs (6 atoms): from 4 s (4 bands, 144 irreducible k-points) to 6 s (5 bands, 1,102 irreducible k-points) on 4 vCPUs, summing to 15 s.", "BoltzTraP2, band interpolation and Boltzmann transport (6 atoms, 5 bands, 3,289 irreducible k-points): 25 s on 32 vCPUs (Intel Xeon).", "Together these used 54 vCPU-minutes."]}}